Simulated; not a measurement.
{"formula": "Lu3Ga5O12", "space_group": "Ia-3d", "property": "point defect", "of": {"defect": "interstitial Lu"}, "method": {"name": "HSE06 supercell at one k-point, with the atoms held where r²SCAN left them after a search in PBEsol, and corrected for its size", "program": "VASP 6.6.1, with our DFT code for the band gap and the permittivities, and pydefect 0.10.1 for the correction"}, "notes": ["Charges from +3 to +1 were calculated, in a supercell of 80 atoms whose images lie 10.5 Å apart. There, at one mean-value k-point, away from Γ, VASP relaxed nine defect structures with PBEsol, and then, with r²SCAN, the best at each charge that the defect held. A relaxation stops, often at its first step in the second functional, once it is predicted to gain under 4 meV more in the first or 8 meV in the second, and that gain is counted. One that runs out of steps may have up to 50 meV left. The size correction (after Kumagai and Oba) uses a static permittivity of 13.2.", "Only its likeliest places were calculated, so a lower one may have been missed. Only the nearest neighbours are listed, so longer bonds may be left out.", "The remaining notes are on the crystal's structure and ground state.", "The gap in r²SCAN is typically 20 to 30% too narrow, by our tests."], "caution": "Some of these results are doubtful; see the notes after them.", "values": {"host_band_gap_eV": 5.2, "stable_charges": [3, 1, 0], "further_charges_may_be_stable": true, "transition_levels": [{"charges": "+3/+1", "above_valence_band_eV": 4.03, "below_conduction_band_eV": 1.17}, {"charges": "+1/0", "above_valence_band_eV": 5.18, "below_conduction_band_eV": 0.03, "kind": "shallow donor"}]}, "structure": {"cell": {"a": 12.172}, "sites": [["Lu", "24c", 0.125, 0, 0.25], ["Ga", "16a", 0, 0, 0], ["Ga", "24d", 0.375, 0, 0.25], ["O", "96h", 0.0266, 0.0569, 0.6505]], "relaxed_in": "r²SCAN", "starting_structure": "a calculated one from the Materials Project"}, "ground_state": {"method": "r²SCAN", "program": "our DFT code", "energy_above_hull_meV_per_atom": 0, "magnetic_order": "none"}, "notes_on_the_results": {"notes": ["VASP then ran HSE06 on four of the defect's structures and on the perfect cell, with the atoms held. Those are the states that were stable in r²SCAN or might become so, and the hybrid hasn't tested any other charge. The valence-band top is the perfect cell's highest level, moved by r²SCAN's step from its k-point to the true top, and the gap of 5.2 eV is HSE06's by our DFT code.", "As the Fermi level rises through the gap, the defect's charge goes from +3 to +1, then 0. (+3/+1) lies 4.03 eV above the valence-band top and 1.17 eV below the conduction-band bottom. It takes more than one electron at once (negative U), and there the charge +2 lies 0.20 eV higher. (+1/0) is shallow: no supercell had that charge, and a hydrogen-like model with a calculated band mass of 0.32 free-electron masses binds it by roughly 0.025 eV. No negative state was found to be stable in the gap.", "Counting from the valence-band top, the study from r²SCAN's energies, in the same gap, has (+3/+2) at 3.57 eV; (+2/+1) unsettled at 4.29 eV; (+1/0) shallow, about 0.025 eV from the conduction-band bottom by a hydrogen-like model. That study's energy at a charge of +2 isn't plain r²SCAN's, whose self-interaction tends to spread a carrier. The trapped electron's energy is taken from its orbital, as calculated in the same structure without that carrier. Not all of that study's levels are settled.", "At a charge of +3, it has 6 O at 2.02 to 2.36 Å, and one Ga atom has moved 1.5 Å away from it. At a charge of +1, it has 6 O at 2.00 to 2.44 Å, and one Ga atom has moved 1.4 Å away from it.", "With self-interaction taken out, the study in r²SCAN traps an electron 1.64 eV from the conduction-band bottom, at a charge of +2. Methods can differ by half an eV or more on such a carrier, even on one structure.", "No run was made at a charge of 0, so a deeper state there isn't ruled out. No run was made at a negative charge, since the search stops where PBEsol shows no level of the defect's own for more electrons, so such a state isn't ruled out.", "A shallow level's depth isn't the hybrid's own, since the model takes its mass and permittivity from the study in r²SCAN. HSE06 often makes so wide a gap too narrow, by a few tenths of an eV or, in the widest, by over 2 eV, so levels may lie further from one edge or both than is given, and one just inside the true gap may be missed."], "on_the_method": {"known_error": "This sort of defect wasn't checked systematically, but donors' levels deeper than 0.1 eV were 0.3 eV from measured ones on average, and anion vacancies' 0.5 eV."}}, "run_times": {"this_property": ["Our DFT code, r²SCAN single point (80 atoms, 3×3×3 k-mesh): 17 s on 16 vCPUs (AMD EPYC).", "Our DFT code, HSE06 single point (80 atoms, 2×2×2 k-mesh): 3.9 min on 32 vCPUs (AMD EPYC).", "Our DFT code, r²SCAN single point with band energies (80 atoms, 3×3×3 k-mesh, bands at 4 k-points): 20 s on 16 vCPUs (AMD EPYC).", "Our DFT code, r²SCAN DFPT Γ-point phonons, permittivity and Born charges with their ground state (80 atoms, 3×3×3 k-mesh, further k-points of its own for the field's response): 8.7 min on 16 vCPUs (AMD EPYC).", "pydefect, finite-size charge corrections, 20 runs: 2 to 3 s each on 4 vCPUs, summing to 46 s.", "Its runs, timed or not, include those on the perfect crystal, and the semilocal search for the defect's structures."]}}